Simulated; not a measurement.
{"formula": "C4H18B12", "space_group": "C2/c", "property": "refractive index and optical absorption", "method": {"name": "r²SCAN+rVV10 by independent particles, moved to HSE06's gap, without excitons, local fields, phonons or spin–orbit coupling", "program": "dft", "known_error": "In our tests on three crystals of molecules or rare-gas atoms the refractive index was 6 to 9% too high, partly because their relaxed cells are denser than the measured ones."}, "notes": ["The onsets rest on HSE06's gap, which is too narrow in such crystals, and leave out excitons, which lower a real edge and so take back much of that error, or reverse it. In our two tests, that gap lay 0.3 and 0.4 eV above the measured edge of absorption.", "Coordinates of k are in the reciprocal axes of the conventional cell.", "The remaining notes are on the crystal's structure and ground state.", "In a crystal of molecules, the gap in r²SCAN+rVV10 was typically 35 to 45% narrower than by G₀W₀ in our tests."], "structure": {"cell": {"a": 14.534, "b": 7.452, "c": 11.58, "beta": 114.41}, "sites": [["C", "8f", 0.101, 0.0751, 0.3068], ["C", "8f", 0.1883, 0.0545, 0.8683], ["H", "8f", -0.0014, 0.1286, 0.6255], ["H", "8f", 0.0853, 0.4929, 0.1125], ["H", "8f", 0.1016, 0.2209, 0.5094], ["H", "8f", 0.0968, 0.4154, 0.8779], ["H", "8f", 0.1334, 0.1205, 0.1144], ["H", "8f", 0.2092, 0.0612, 0.9702], ["H", "8f", 0.1664, 0.1887, 0.8291], ["H", "8f", 0.2262, 0.3084, 0.3643], ["H", "8f", 0.254, -0.0103, 0.3537], ["B", "8f", 0.0005, 0.0118, 0.1739], ["B", "8f", 0.0544, 0.2354, 0.3985], ["B", "8f", 0.0564, 0.4543, 0.3202], ["B", "8f", 0.0568, 0.3971, 0.1729], ["B", "8f", 0.0835, 0.8277, 0.667], ["B", "8f", 0.1374, 0.2881, 0.3125]], "relaxed_in": "r²SCAN+rVV10", "starting_structure": "a measured one from the Crystallography Open Database"}, "values": {"refractive_index_at_long_wavelengths": 1.79, "electronic_permittivity": 3.19, "refractive_index_at_589_nm": 1.81, "refractive_index_at_589_nm_by_polarisation": {"nearly perpendicular to the ab plane": 1.79, "at 6° from a": 1.82, "along b": 1.83}, "birefringence_at_long_wavelengths": 0.032, "birefringence_at_589_nm": 0.032, "abbe_number": 39, "onset_of_direct_absorption_at_1_per_μm_eV": 5.12, "onset_above_band_gap_eV": 0.07, "onset_of_direct_absorption_at_10_per_μm_eV": 5.14, "direct_absorption_at_589_nm_per_μm": 0, "efficiency_of_an_ideal_solar_cell_0.5_μm_thick_by_direct_absorption_percent": 0.0}, "ground_state": {"method": "r²SCAN+rVV10", "program": "dft", "energy_above_hull_meV_per_atom": 48, "magnetic_order": "none"}, "notes_on_the_results": {"notes": ["Every transition is moved up by 0.76 eV, which makes the least direct gap 5.12 eV, as in HSE06. The band gap in HSE06 is 5.05 eV, and without phonons nothing is absorbed between the two.", "The transition across r²SCAN+rVV10's least direct gap, at a point near k = (0, 0.44, 0), is weak: its Kane energy 2|p|²/m is 0.47 eV, as a mean over polarisations. The first transition at that point whose mean Kane energy is 1 eV or more lies 1.65 eV higher. But absorption is strong just above that gap, so the transition across the least direct gap doesn't describe the edge.", "Some polarisation reaches 1 per μm at 5.12 eV, and at 5.83 eV all of them do, a spread of 0.70 eV. The first polarisation lies nearly perpendicular to the ab plane and the last at 25° from a, 60° apart. In between, the strongest absorption falls back to 0.63 per μm, at 5.74 eV.", "Up to 12 eV, the mean ε₂, smoothed by 0.1 eV, has 5 peaks, of which the lowest in energy and the most prominent are 1.1 at 5.3 eV, 3.4 at 6.9 eV, 3.1 at 8.3 eV and 5.8 at 11.0 eV.", "The remaining notes are on the crystal's structure and ground state.", "Its volume ends 8% smaller than in the measured structure from which it began. The calculation leaves out thermal and zero-point expansion."]}, "run_times": {"this_property": ["HSE06 single point with band energies (68 atoms, 12 k-points, bands at 6 k-points): 22 s on 16 vCPUs (AMD EPYC).", "r²SCAN+rVV10 single point with independent-particle optics (68 atoms, 30 k-points, 219 bands, k·p interpolation between the k-points): 34 s on 16 vCPUs (AMD EPYC).", "r²SCAN+rVV10 single point with independent-particle optics (68 atoms, 30 k-points, 1 k-point for the optics, 98 empty bands): 28 s on 16 vCPUs (AMD EPYC).", "Together these used 22 vCPU-minutes."]}}